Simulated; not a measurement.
{"formula": "BaGe(PO4)2", "space_group": "C2/m", "property": "point defect", "of": {"defect": "Al on Ge's site"}, "method": {"name": "HSE06 supercell at one k-point, with the atoms held where r²SCAN left them after a search in PBEsol, and corrected for its size", "program": "VASP 6.6.1, with our DFT code for the band gap and the permittivities, and pydefect 0.10.1 for the correction", "known_error": "Only two deep acceptors' levels were checked, which were 0.06 and 0.13 eV deeper than measured; it binds localised holes less deeply than our study in r²SCAN, by up to 2 eV in the widest gaps."}, "notes": ["Charges from +1 to −1 were calculated, in a supercell of 96 atoms whose images lie 10.6 Å apart. There, at one mean-value k-point, away from Γ, VASP relaxed eight defect structures with PBEsol, and then, with r²SCAN, the best at each charge that the defect held. A relaxation stops, often at its first step in the second functional, once it is predicted to gain under 4 meV more in the first or 8 meV in the second, and that gain is counted. One that runs out of steps may have up to 50 meV left. The size correction (after Kumagai and Oba) uses a static permittivity of 7.1 to 10.5 by axis.", "Only the nearest neighbours are listed, so longer bonds may be left out.", "The remaining notes are on the crystal's structure and ground state.", "The gap in r²SCAN is typically 20 to 30% too narrow, by our tests."], "caution": "Some of these results are doubtful; see the notes after them.", "values": {"host_band_gap_eV": 6.54, "stable_charges": [0, -1], "further_charges_may_be_stable": true, "transition_levels": [{"charges": "0/-1", "above_valence_band_eV": 0.63, "below_conduction_band_eV": 5.9}]}, "structure": {"cell": {"a": 7.978, "b": 5.091, "c": 7.735, "beta": 95.07}, "sites": [["Ba", "2a", 0, 0, 0], ["Ge", "2c", 0, 0, 0.5], ["P", "4i", 0.3694, 0, 0.696], ["O", "4i", 0.2291, 0, 0.5493], ["O", "4i", 0.3174, 0, 0.8794], ["O", "8j", 0.0189, 0.253, 0.3244]], "relaxed_in": "r²SCAN", "starting_structure": "a measured one from the Crystallography Open Database"}, "ground_state": {"method": "r²SCAN", "program": "our DFT code", "energy_above_hull_meV_per_atom": 0, "magnetic_order": "none"}, "notes_on_the_results": {"notes": ["VASP then ran HSE06 on three of the defect's structures and on the perfect cell, with the atoms held. Those are the states that were stable in r²SCAN or might become so, and the hybrid hasn't tested any other charge. The valence-band top is the perfect cell's highest level, moved by r²SCAN's step from its k-point to the true top, and the gap of 6.5 eV is HSE06's by our DFT code.", "As the Fermi level rises through the gap, the defect's charge goes from 0 to −1. (0/−1) lies 0.63 eV above the valence-band top and 5.90 eV below the conduction-band bottom. No positive state was found to be stable in the gap (but no starting structure put a second hole into the first one's distortion).", "Counting from the valence-band top, the study from r²SCAN's energies, in the same gap, has (0/−1) at 1.64 eV. That study's energy at a charge of 0 isn't plain r²SCAN's, whose self-interaction tends to spread a carrier. The trapped hole's energy is taken from its orbital, as calculated in the same structure without that carrier.", "At a charge of −1, it has 6 O at 1.83 to 1.90 Å, where Ge had 6 O at 1.83 to 1.89 Å. At a charge of 0, with one unpaired electron and 72% of the atoms' spin on one O, it has 6 O at 1.78 to 2.05 Å, where Ge had 6 O at 1.83 to 1.89 Å.", "With self-interaction taken out, the study in r²SCAN traps a hole 1.64 eV from the valence-band top, at a charge of 0. Methods can differ by half an eV or more on such a carrier, even on one structure.", "HSE06 often makes so wide a gap too narrow, by a few tenths of an eV or, in the widest, by over 2 eV, so levels may lie further from one edge or both than is given, and one just inside the true gap may be missed."]}, "run_times": {"this_property": ["Our DFT code, r²SCAN single point (12 atoms, 64 k-points): 8 s on 4 vCPUs (AMD EPYC).", "Our DFT code, HSE06 single point with band energies (12 atoms, 36 k-points, bands at 2 k-points): 40 s on 16 vCPUs (AMD EPYC).", "Our DFT code, r²SCAN single point with band energies (12 atoms, 147 k-points, bands at 4 k-points): 11 s on 4 vCPUs (AMD EPYC).", "Our DFT code, r²SCAN DFPT Γ-point phonons, permittivity and Born charges with their ground state (12 atoms, 64 k-points, further k-points of its own for the field's response): 19 s on 16 vCPUs (AMD EPYC).", "pydefect, finite-size charge corrections, 17 runs: 2 to 3 s each on 4 vCPUs, summing to 45 s.", "Its runs, timed or not, include those on the perfect crystal, and the semilocal search for the defect's structures."]}}